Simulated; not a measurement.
{"formula": "NaLiMoO4", "space_group": "Cmcm", "property": "relaxed structure and formation energy", "method": {"name": "r²SCAN", "program": "dft", "known_error": "On oxides and halides in our tests, it missed measured formation enthalpies by 0.07 eV per atom and volumes by 1% on average. Its competing phases and elements may have used any of our builds. Put on one zero, their energies agreed within 0.13 meV per atom in nine of ten, but about one magnetic run in fifty ended in another state."}, "notes": ["A learned potential took the relaxation's first steps, and DFT finished it. No distortion of lower symmetry was looked for, except any that an order of spins or orbitals brings, so the crystal may be unstable against one.", "The hull is built from a list of measured and predicted phases of these elements, in the same method. Most of those were relaxed by a learned potential and then loosely by DFT, which in a few left the potential's cell as it was.", "In our tests the cohesive energies of 22 transition metals missed by 0.4 eV per atom on average, and a compound carries its elements' errors in proportion.", "A label such as O1 counts that element's sites, in the structure's order.", "The formation energy is relative to bcc Na, bcc Li, bcc Mo and O₂ molecules.", "Our list of phases has no other structure of this formula, so none was compared.", "In a wide-gap oxide of Ti, V, Nb, Ta, Mo or W, the gap in r²SCAN is typically 0 to 15% below the measured edge of absorption, by our tests."], "structure": {"cell": {"a": 6.26, "b": 9.247, "c": 6.461}, "sites": [["Na", "4a", 0, 0, 0], ["Li", "4c", 0, 0.3391, 0.25], ["Mo", "4c", 0, 0.6362, 0.25], ["O", "8f", 0, 0.2567, 0.5234], ["O", "8g", 0.2197, 0.5153, 0.25]], "relaxed_in": "r²SCAN", "before_relaxation": {"source": "a calculated one from the Alexandria database", "space_group": "Cmcm", "cell": {"a": 6.387, "b": 9.465, "c": 6.579}, "sites": [["Na", "4a", 0, 0, 0], ["Li", "4c", 0, 0.3413, 0.25], ["Mo", "4c", 0, 0.6363, 0.25], ["O", "8f", 0, 0.2574, 0.5236], ["O", "8g", 0.2191, 0.5161, 0.25]]}}, "values": {"formation_energy_eV_per_atom": -2.248, "energy_above_hull_meV_per_atom": 33, "cohesive_energy_eV_per_atom": 5.05, "band_gap_eV": 4.65, "gap_is_direct": false, "least_direct_gap_eV": 4.77, "density_g_per_cm3": 3.37, "volume_Å3_per_atom": 13.36, "magnetic_order": "none", "dimensions_of_bonding": 3, "is_polar": false, "nearest_neighbours_Å": {"Mo–O": 1.77, "Li–O": 1.92, "Na–O": 2.38}, "neighbours": {"Na": "6 O (2 at 2.38 and 4 at 2.39 Å) [NaO₆ octahedron, angles 85 to 95°]", "Li": "4 O (2 at 1.92 and 2 at 2.13 Å) [LiO₄, with angles of 80, 108 and 133°]", "Mo": "4 O at 1.77 Å [MoO₄ tetrahedron, angles 102 to 112°]", "O1": "1 Mo at 1.77 Å, 1 Li at 1.92 Å and 1 Na at 2.38 Å", "O2": "1 Mo at 1.77 Å, 1 Li at 2.13 Å and 2 Na at 2.39 Å"}, "shortest_distances_of_other_pairs_Å": {"Li–Mo": 2.75, "Na–Na": 3.23, "Na–Li": 3.53, "Na–Mo": 3.73}, "lowest_mixture_of_other_formulas": [{"formula": "Li2MoO4", "space_group": "R-3", "share_of_atoms": 0.5, "formation_energy_eV_per_atom": -2.323, "structure_is_from": "the Materials Project"}, {"formula": "Na2MoO4", "space_group": "Fd-3m", "share_of_atoms": 0.5, "formation_energy_eV_per_atom": -2.239, "structure_is_from": "the Materials Project"}], "energy_above_that_mixture_meV_per_atom": 33}, "notes_on_the_results": {"notes": ["Through its 6 O, Na shares edges with 2 Na, and corners with 6 Li and 6 Mo. Through its 4 O, Li shares an edge with 1 Mo, and corners with 6 Na and 2 Mo. Through its 4 O, Mo shares an edge with 1 Li, and corners with 6 Na and 2 Li.", "No moments survive from a start with parallel spins.", "The band gap is indirect, from the zone-boundary point k = (0, 1, 0) to Γ. The least direct gap lies at a point near k = (0, 0.43, 0.11). Here k is in the reciprocal axes of the conventional cell."]}, "run_times": {"relaxation_and_ground_state": ["The learned potential PET-MAD, first guess at the structure, which DFT may not use (14 atoms): 14 s on 4 vCPUs (AMD EPYC).", "r²SCAN single point, 2 runs (14 atoms): 12 s (48 k-points, spin-polarised) and 15 s (192 k-points) on 4 vCPUs (Intel Xeon).", "r²SCAN relaxation (14 atoms, 48 k-points, 5 steps): 12 s on 4 vCPUs (Intel Xeon).", "r²SCAN single point with band energies, 3 runs (14 atoms, 48 k-points): from 12 s (bands at 25 k-points) to 22 s (bands at 76 k-points) on 4 vCPUs (Intel Xeon), summing to 47 s.", "Together these used 6.7 vCPU-minutes."]}}